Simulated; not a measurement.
{"material": "amorphous SiO₂/largely crystalline HfO₂ with an oxide layer of 50% Po and 50% Ta", "family": "dipole layers between amorphous silica and largely crystalline hafnia", "design": {"dopant": "Po", "codopant": "Ta", "share": 50}, "added_cations_1e14_per_cm2": {"Po": 3.63, "Ta": 3.63}, "method": "Learned potentials made this structure. NEP89 quenched the two films, and PET-MAD relaxed them, and then, with every mass set to 25 u, melted the middle of the stack at 5000 K, held it at 3200 K for 4.5 ps, cooled it to 1400 K in 9 ps and then to 100 K, and relaxed it. r²SCAN at 500 eV (PAW, Γ point, dipole correction) then relaxed it for up to 12 steps, towards 0.12 eV/Å. Atoms tagged 0 stayed where the potentials put them, and those tagged 2 moved as one body. The undoped stacks' and crystalline oxides' values were calculated beforehand in the DFT code, with the same PAW files. A threshold shift is the vacuum step of a blank, which is the same stack with a layer of HfO₂, less this stack's.", "check_against_measurements": "This method missed its check: for six elements, differences between mean shifts were 0.32 V off, where 0.25 was allowed and predicting no change gives 0.44. That supports a large change's direction, and not its size. The other quantities are unchecked. No measured shift was compared for Po.", "limits": "There is no silicon channel, gate metal or fixed charge, and the layer was put at the interface by hand. The potentials have no explicit long-range electrostatics. PET-MAD's energies favour large dipoles more than r²SCAN's do, so it probably exaggerates differences between layers. The slab's free faces can set its gap. The melt's height is fixed by an assumed volume for each oxide, which the added thickness mostly repeats.", "note": "This is one small glass. Its step scatters from glass to glass by 0.6 to 1.2 V, depending on the layer, so only the mean of many is a prediction. A state's shares are as the DFT code divides it among the atoms, and another division would give other shares.", "zero_of_the_shifts": "The blank only adds HfO₂ to HfO₂, which should shift nothing, yet its vacuum step lies 0.26 ± 0.05 V from that of the stack with no layer, for an unknown cause. So the zero of these shifts is unsure by about that much, and those from the blank were mostly more negative than the measured ones.", "threshold_shift_of_all_cells_V": {"mean": -0.796, "standard_error": 0.076, "cells": 125, "mean_from_the_stack_with_no_layer": -0.512}, "r2SCAN": {"vacuum_step_hafnia_less_silica_eV": 0.247, "slab_gap_eV": 2.39, "highest_filled_state_shares": {"Si": 0.0, "O": 0.95, "Hf": 0.05, "Ta": 0.0, "Po": 0.0}, "lowest_empty_state_shares": {"Si": 0.01, "O": 0.44, "Hf": 0.03, "Ta": 0.07, "Po": 0.45}, "threshold_shift_V": -2.268, "largest_force_left_eV_per_angstrom": 1.085, "dopants": {"Po": {"effective_coordination_number": 3.35, "oxygen_bond_angstrom": 2.061, "share_of_its_oxygens_on_Si": 0.4, "share_of_its_oxygens_on_Hf": 0.6}, "Ta": {"effective_coordination_number": 4.58, "oxygen_bond_angstrom": 1.919, "share_of_its_oxygens_on_Si": 0.17, "share_of_its_oxygens_on_Hf": 0.72}}, "Si_O_Si_bridges": 40, "oxygens_on_one_Si": 16, "O_O_bonds": 0}, "structure_from_the_learned_potentials": {"cell_angstrom": [10.5, 10.5, 30.0], "elements": "Si O O Si O O Si O O O O O O O O O O O Si Si O Si O O O O Si Si O O Si O O Si Si O Si O Si Si O O O O Si Si O O O O O O O Si Si O O O Si Si Si O O Si O O O Si O O O Si O Hf Hf O Hf O O O Hf O O Hf O O O O O O Hf Hf Hf O O O O Hf O Hf Hf O O Hf Hf O O Hf O Hf Hf O Hf O Hf O Hf O O O O O Hf O O Hf O O O Hf O O O O O O O O O O O Hf O Hf O O O O O O O O O O O Ta Po O O Po Ta O O Ta Po O Po Ta O O", "tags": "11011001011100100110111101100100010001010000011110010010001101101000101011122212211221222112121122221112122112222112111122112212112121122122111211111111111111111111111111", "positions_angstrom": [[2.363, 1.357, 15.164], [3.73, 6.756, 9.891], [6.627, 9.704, 5.561], [0.775, 0.595, 11.356], [9.153, 2.384, 13.468], [6.718, 4.893, 7.755], [4.509, 2.993, 8.468], [5.884, 2.943, 9.34], [7.6, 8.615, 7.853], [10.046, 0.073, 12.301], [5.357, 6.127, 11.901], [8.683, 4.786, 16.613], [5.556, 5.339, 5.418], [1.045, 4.351, 6.078], [3.36, 0.137, 14.847], [8.348, 3.036, 8.418], [1.243, 9.675, 5.692], [7.605, 4.608, 10.378], [0.744, 7.315, 14.875], [0.204, 8.68, 6.468], [4.112, 8.421, 11.909], [3.801, 10.026, 11.651], [1.362, 1.773, 13.954], [8.76, 9.139, 10.014], [4.457, 6.346, 7.537], [0.245, 2.142, 10.982], [4.858, 7.336, 10.923], [7.862, 9.688, 6.638], [9.864, 2.401, 6.381], [10.178, 4.603, 10.071], [4.021, 10.445, 8.577], [7.293, 3.114, 5.97], [2.915, 6.08, 5.444], [0.741, 3.384, 9.995], [3.371, 5.82, 8.6], [4.822, 3.277, 6.888], [7.117, 3.914, 8.998], [0.563, 10.478, 9.891], [1.555, 5.878, 6.334], [8.924, 5.556, 10.416], [3.652, 4.265, 9.017], [3.831, 10.454, 5.457], [1.917, 5.953, 7.915], [3.85, 1.557, 8.667], [6.113, 4.17, 6.416], [0.292, 7.065, 11.971], [8.563, 6.698, 9.325], [0.286, 3.317, 15.914], [4.171, 9.971, 10.065], [1.891, 1.73, 6.31], [5.171, 9.845, 7.596], [1.531, 6.038, 12.071], [8.015, 0.734, 7.126], [0.844, 2.901, 6.815], [8.02, 3.383, 17.012], [9.223, 9.119, 5.96], [2.683, 10.059, 7.742], [0.941, 3.118, 8.428], [10.372, 9.063, 9.623], [7.673, 8.077, 9.36], [2.395, 0.167, 6.255], [0.253, 7.83, 13.401], [4.157, 4.674, 17.866], [8.362, 2.306, 6.947], [0.515, 7.972, 10.652], [4.749, 7.971, 5.538], [0.517, 7.113, 6.077], [4.431, 6.442, 5.923], [6.25, 7.882, 10.148], [0.293, 8.938, 8.075], [2.06, 3.753, 10.882], [5.069, 9.499, 5.997], [2.209, 5.718, 19.94], [6.057, 2.102, 20.459], [9.994, 1.618, 15.16], [3.638, 9.143, 22.763], [4.756, 7.394, 23.052], [6.121, 0.391, 24.524], [5.12, 8.859, 15.009], [3.637, 5.648, 22.763], [4.754, 0.393, 23.049], [5.513, 5.55, 14.972], [3.194, 2.075, 18.503], [7.419, 9.137, 24.153], [3.638, 2.145, 22.761], [5.848, 1.705, 18.453], [8.889, 5.64, 22.764], [6.165, 2.137, 22.566], [8.564, 0.387, 24.574], [7.65, 0.952, 20.139], [7.473, 0.337, 18.087], [2.171, 9.141, 24.156], [5.835, 5.948, 16.971], [3.314, 3.895, 24.576], [7.426, 7.234, 16.817], [6.104, 5.848, 19.06], [8.563, 3.886, 24.573], [4.753, 3.896, 23.049], [8.568, 7.389, 24.58], [7.416, 2.136, 24.15], [5.454, 0.269, 14.43], [0.121, 7.4, 18.671], [10.28, 7.351, 21.01], [2.168, 2.144, 24.152], [9.201, 6.461, 17.537], [0.872, 3.894, 24.525], [8.89, 9.137, 22.763], [10.312, 9.168, 19.916], [8.842, 5.699, 19.396], [10.008, 7.389, 23.055], [10.004, 3.888, 23.05], [0.919, 9.132, 22.572], [7.419, 5.638, 24.153], [0.351, 4.996, 18.121], [5.924, 8.889, 20.476], [3.32, 7.396, 24.582], [9.336, 2.247, 20.176], [1.997, 8.146, 15.434], [0.458, 1.865, 18.908], [5.101, 0.332, 20.951], [6.167, 9.135, 22.568], [6.126, 7.389, 24.526], [4.166, 5.49, 19.805], [6.44, 3.887, 17.021], [6.122, 3.892, 24.524], [2.168, 5.644, 24.156], [9.662, 10.131, 15.189], [0.915, 2.137, 22.568], [7.554, 3.573, 20.723], [4.706, 2.718, 17.195], [6.166, 5.639, 22.567], [8.281, 2.104, 16.042], [0.916, 5.638, 22.57], [10.256, 4.046, 20.835], [3.035, 2.698, 15.825], [3.314, 0.395, 24.574], [8.888, 2.136, 22.76], [3.363, 10.028, 17.443], [0.877, 7.388, 24.531], [0.873, 0.393, 24.525], [9.984, 0.421, 20.944], [7.317, 5.666, 20.648], [4.678, 7.308, 20.796], [10.004, 0.388, 23.05], [3.423, 4.166, 13.301], [9.93, 7.442, 15.818], [9.338, 6.283, 11.814], [9.143, 9.825, 18.446], [1.18, 5.722, 14.857], [1.275, 0.847, 16.339], [4.783, 0.43, 12.519], [6.294, 3.476, 12.963], [2.259, 0.118, 11.811], [8.458, 2.635, 18.383], [7.466, 7.668, 20.753], [3.64, 8.757, 16.178], [1.672, 4.502, 16.639], [1.56, 9.859, 19.374], [4.287, 7.266, 17.118], [8.29, 1.202, 12.162], [1.848, 0.837, 18.26], [7.368, 10.429, 13.442], [4.811, 3.924, 20.818], [5.209, 4.824, 13.282], [8.153, 8.836, 15.086], [6.29, 9.415, 18.652], [1.48, 4.124, 12.858], [0.35, 5.772, 20.068], [5.409, 1.788, 15.582], [7.063, 10.167, 16.107]]}, "structure_after_r2SCAN": {"cell_angstrom": [10.5, 10.5, 30.0], "elements": "Si O O Si O O Si O O O O O O O O O O O Si Si O Si O O O O Si Si O O Si O O Si Si O Si O Si Si O O O O Si Si O O O O O O O Si Si O O O Si Si Si O O Si O O O Si O O O Si O Hf Hf O Hf O O O Hf O O Hf O O O O O O Hf Hf Hf O O O O Hf O Hf Hf O O Hf Hf O O Hf O Hf Hf O Hf O Hf O Hf O O O O O Hf O O Hf O O O Hf O O O O O O O O O O O Hf O Hf O O O O O O O O O O O Ta Po O O Po Ta O O Ta Po O Po Ta O O", "tags": "11011001011100100110111101100100010001010000011110010010001101101000101011122212211221222112121122221112122112222112111122112212112121122122111211111111111111111111111111", "positions_angstrom": [[2.254, 1.965, 15.104], [3.737, 6.736, 9.905], [6.627, 9.704, 5.561], [0.68, 0.686, 11.379], [9.342, 3.0, 13.159], [6.718, 4.893, 7.755], [4.509, 2.993, 8.468], [5.887, 2.942, 9.338], [7.6, 8.615, 7.853], [9.898, 0.416, 12.327], [5.361, 6.035, 11.933], [8.225, 5.705, 16.667], [5.556, 5.339, 5.418], [1.045, 4.351, 6.078], [3.441, 0.909, 14.895], [8.348, 3.036, 8.418], [1.243, 9.675, 5.692], [7.665, 4.591, 10.367], [0.81, 7.838, 14.838], [0.204, 8.68, 6.468], [4.115, 8.443, 11.922], [3.72, 10.037, 11.631], [1.288, 2.178, 13.824], [8.706, 9.169, 10.012], [4.457, 6.346, 7.537], [0.33, 2.25, 10.92], [4.846, 7.281, 10.994], [7.862, 9.688, 6.638], [9.864, 2.401, 6.381], [10.209, 4.705, 9.975], [4.021, 10.445, 8.577], [7.293, 3.114, 5.97], [2.915, 6.08, 5.444], [0.783, 3.496, 9.98], [3.371, 5.82, 8.6], [4.822, 3.277, 6.888], [7.117, 3.914, 8.998], [0.429, 10.562, 9.905], [1.555, 5.878, 6.334], [8.95, 5.604, 10.419], [3.652, 4.265, 9.017], [3.831, 10.454, 5.457], [1.917, 5.953, 7.915], [3.85, 1.557, 8.667], [6.113, 4.17, 6.416], [0.316, 7.206, 11.959], [8.522, 6.723, 9.336], [0.144, 3.982, 15.718], [4.109, 9.946, 10.05], [1.891, 1.73, 6.31], [5.171, 9.845, 7.596], [1.623, 6.285, 12.087], [8.015, 0.734, 7.126], [0.844, 2.901, 6.815], [7.894, 4.112, 16.795], [9.223, 9.119, 5.96], [2.683, 10.059, 7.742], [0.941, 3.118, 8.428], [10.312, 9.129, 9.608], [7.635, 8.094, 9.38], [2.395, 0.167, 6.255], [0.269, 8.077, 13.312], [3.998, 5.29, 17.497], [8.362, 2.306, 6.947], [0.496, 8.044, 10.591], [4.749, 7.971, 5.538], [0.517, 7.113, 6.077], [4.431, 6.442, 5.923], [6.225, 7.876, 10.184], [0.293, 8.938, 8.075], [2.057, 3.96, 10.865], [5.069, 9.499, 5.997], [1.973, 6.092, 19.561], [5.764, 2.7, 20.159], [9.839, 2.323, 15.014], [3.296, 9.752, 22.493], [4.413, 8.003, 22.782], [5.778, 1.0, 24.255], [5.156, 9.612, 14.758], [3.294, 6.257, 22.494], [4.411, 1.002, 22.78], [5.751, 5.881, 14.744], [3.106, 2.73, 18.262], [7.077, 9.746, 23.883], [3.296, 2.754, 22.492], [5.67, 2.227, 18.094], [8.546, 6.249, 22.494], [5.822, 2.746, 22.296], [8.221, 0.996, 24.305], [7.416, 1.582, 19.853], [7.279, 0.769, 17.972], [1.828, 9.75, 23.887], [5.952, 6.505, 16.739], [2.972, 4.504, 24.306], [7.383, 8.125, 16.564], [5.919, 6.461, 18.795], [8.221, 4.494, 24.304], [4.411, 4.505, 22.78], [8.226, 7.998, 24.311], [7.073, 2.745, 23.881], [5.429, 1.079, 14.175], [0.21, 8.033, 18.568], [10.037, 7.969, 20.804], [1.825, 2.752, 23.882], [9.151, 7.397, 17.465], [0.529, 4.503, 24.256], [8.548, 9.746, 22.493], [10.258, 9.778, 19.848], [8.668, 6.517, 19.282], [9.665, 7.998, 22.785], [9.661, 4.497, 22.781], [0.576, 9.741, 22.303], [7.076, 6.247, 23.883], [-0.031, 5.685, 17.927], [5.545, 9.455, 20.245], [2.977, 8.005, 24.313], [9.12, 2.86, 19.883], [2.046, 8.824, 15.148], [0.369, 2.47, 18.71], [4.814, 0.949, 20.646], [5.824, 9.744, 22.299], [5.784, 7.998, 24.256], [3.95, 6.075, 19.476], [6.299, 4.433, 16.975], [5.779, 4.501, 24.254], [1.825, 6.253, 23.886], [9.402, 10.892, 15.429], [0.572, 2.746, 22.298], [7.315, 4.153, 20.337], [4.57, 3.387, 16.887], [5.823, 6.248, 22.298], [8.133, 3.214, 15.491], [0.574, 6.246, 22.3], [9.972, 4.634, 20.58], [2.828, 3.401, 15.626], [2.972, 1.004, 24.305], [8.545, 2.745, 22.49], [3.226, 10.496, 17.337], [0.534, 7.997, 24.261], [0.53, 1.002, 24.256], [9.714, 1.049, 20.67], [7.088, 6.259, 20.442], [4.292, 7.882, 20.482], [9.662, 0.997, 22.781], [3.583, 4.28, 13.072], [9.99, 8.077, 15.719], [9.41, 6.326, 11.805], [8.907, 10.096, 18.369], [1.377, 6.308, 15.06], [1.18, 1.468, 16.254], [4.66, 0.586, 12.379], [6.504, 3.314, 12.75], [2.154, 0.077, 11.81], [8.437, 3.142, 17.973], [7.05, 8.231, 20.6], [3.676, 9.389, 15.965], [1.472, 5.016, 16.742], [1.509, 10.531, 19.365], [4.393, 7.853, 16.717], [8.266, 1.859, 12.009], [1.8, 1.424, 18.161], [7.332, 11.19, 13.346], [4.569, 4.524, 20.502], [5.433, 4.676, 13.344], [7.95, 9.602, 15.013], [6.03, 9.912, 18.419], [1.641, 4.374, 12.833], [0.141, 6.357, 19.932], [5.218, 2.901, 14.958], [6.823, 11.081, 15.919]]}, "run_times": ["melt and quench of 2 cells with the learned potential PET-MAD, 64 runs (170 atoms): 2,126 to 9,686 s each on 4 vCPUs (AMD EPYC, Intel Xeon).", "r²SCAN relaxation, 126 runs (170 atoms): 477 to 2,727 s each on 16 vCPUs (AMD EPYC, Intel Xeon).", "HSE06 single point, 4 runs (170 atoms): 732 to 1,342 s each on 16 vCPUs (AMD EPYC, Intel Xeon)."]}